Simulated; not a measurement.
{"formula": "InAl7N8", "space_group": "Cm", "property": "point defect", "of": {"defect": "N vacancy", "site": ["N", "4b", 0.0273, 0.2674, 0.1858]}, "method": {"name": "HSE06 supercell at one k-point, with the atoms relaxed from where r²SCAN left them after a search in PBEsol, and corrected for its size, with r²SCAN's changes of energy in a larger supercell of 128 atoms", "program": "VASP 6.6.1, with our DFT code for the band gap and the permittivities, and pydefect 0.10.1 for the correction", "known_error": "Seven anion vacancies' levels were 0.5 eV from measured ones on average; those tests had no larger supercell and no relaxation in the hybrid."}, "notes": ["An element's sites are numbered in the order in which the structure lists them.", "The remaining notes are on the crystal's structure and ground state.", "The gap in r²SCAN is typically 20 to 30% too narrow, by our tests."], "caution": "Some of these results are doubtful; see the notes after them.", "values": {"host_band_gap_eV": 4.55, "stable_charges": [3, 2, 1, 0, -1], "further_charges_may_be_stable": true, "transition_levels": [{"charges": "+3/+2", "above_valence_band_eV": 0.21, "below_conduction_band_eV": 4.34}, {"charges": "+2/+1", "above_valence_band_eV": 0.4, "below_conduction_band_eV": 4.15}, {"charges": "+1/0", "above_valence_band_eV": 3.78, "below_conduction_band_eV": 0.77}, {"charges": "0/-1", "above_valence_band_eV": 4.33, "below_conduction_band_eV": 0.22}], "capture_of_a_carrier": {"charge_before": 0, "captures": "hole", "zero_phonon_line_eV": 3.78, "relaxation_energy_eV": 0.75, "mean_phonon_energy_meV": 65, "huang_rhys_factor": 11.5, "classical_barrier_to_nonradiative_capture_eV": 3.05, "emission_peak_if_radiative_eV": 3.03, "emission_width_at_300_K_eV": 0.56}}, "structure": {"cell": {"a": 10.17, "b": 6.314, "c": 7.463, "beta": 132.77}, "sites": [["In", "2a", 0, 0, 0], ["Al", "2a", 0.0872, 0, 0.6678], ["Al", "2a", 0.5007, 0, 0.0077], ["Al", "2a", 0.5767, 0, 0.6676], ["Al", "4b", 0.2497, 0.2528, 0.5039], ["Al", "4b", 0.3372, 0.2498, 0.1753], ["N", "2a", 0.2086, 0, 0.0022], ["N", "2a", 0.277, 0, 0.6696], ["N", "2a", 0.6919, 0, 0.0059], ["N", "2a", 0.7505, 0, 0.6437], ["N", "4b", 0.0273, 0.2674, 0.1858], ["N", "4b", 0.4389, 0.2528, 0.5055]], "relaxed_in": "r²SCAN", "starting_structure": "an ordered model of a disordered alloy, made by putting other elements into a structure from the Materials Project or the Crystallography Open Database and relaxing it with the learned potential PET-OMat"}, "ground_state": {"method": "r²SCAN", "program": "our DFT code", "energy_above_hull_meV_per_atom": 46, "magnetic_order": "none"}, "notes_on_the_results": {"notes": ["Charges from +3 to −3 were calculated, in a supercell of 64 atoms whose images lie 9.8 Å apart. There, at one mean-value k-point, away from Γ, VASP relaxed 58 defect structures with PBEsol, and then, with r²SCAN, the best at each charge that the defect held. A relaxation stops, often at its first step in the second functional, once it is predicted to gain under 4 meV more in the first or 8 meV in the second, and that gain is counted. One that runs out of steps may have up to 50 meV left. The size correction (after Kumagai and Oba) uses a static permittivity of 8.2 to 9.5 by axis. Each of three sites of N had its own search through the charges. The numbers here are for the site N5, on which the defect costs least in r²SCAN, to within 0.1 eV, in mid-gap. Of the six sites that N has, only three were calculated.", "VASP then relaxed the perfect cell and seven of the defect's structures in HSE06, on the same lattice. The perfect cell's atoms moved by up to 0.01 Å, which gained 0.01 eV, and the defect's structures were given the same moves beforehand. The valence-band top is the perfect cell's highest level, moved by r²SCAN's step from its k-point to the true top. The gap of 4.55 eV is HSE06's by our DFT code on r²SCAN's structure, plus the 0.02 eV by which relaxing widened it at the cell's k-point.", "With r²SCAN, VASP also relaxed the states that are stable or nearly so in a larger supercell, of 128 atoms whose images lie 12.0 Å apart, and corrected them likewise. That changed their energies by +0.13 eV at +3, +0.13 eV at +2, +0.10 eV at +1, +0.10 eV at 0 and +0.16 eV at −1. HSE06 wasn't run in that cell, and its energies at those charges are given the same changes.", "As the Fermi level rises through the gap, the defect's charge goes from +3 to +2, then +1, then 0, then −1. (+3/+2) lies 0.21 eV above the valence-band top and 4.34 eV below the conduction-band bottom. (+2/+1) lies 0.40 eV above the valence-band top and 4.15 eV below the conduction-band bottom. (+1/0) lies 3.78 eV above the valence-band top and 0.77 eV below the conduction-band bottom. (0/−1) lies 4.33 eV above the valence-band top and 0.22 eV below the conduction-band bottom.", "Counting from the valence-band top, the study from r²SCAN's energies, in HSE06's gap of 4.53 eV on r²SCAN's structure, has (+3/+2) at 0.19 eV; (+2/+1) at 0.52 eV; (+1/0) at 3.78 eV; (0/−1) at 4.46 eV.", "At a charge of +3, its 3 nearest Al (at first 1.87 Å away) move about 0.45 Å outwards, and its nearest In (at first 2.07 Å away) moves about 0.1 Å outwards. At a charge of +2, with one unpaired electron, its 3 nearest Al (at first 1.87 Å away) move by 0.2 to 0.4 Å outwards, and its nearest In (at first 2.07 Å away) moves about 0.2 Å inwards. At a charge of +1, its 3 nearest Al (at first 1.87 Å away) move about 0.15 Å outwards, and its nearest In (at first 2.07 Å away) moves about 0.35 Å inwards. At a charge of 0, with one unpaired electron and 61% of the atoms' spin on two Al, one In and three N, its 3 nearest Al (at first 1.87 Å away) move about 0.1 Å outwards, and its nearest In (at first 2.07 Å away) moves about 0.4 Å inwards. At a charge of −1, its 3 nearest Al (at first 1.87 Å away) move about 0.05 Å outwards, and its nearest In (at first 2.07 Å away) moves about 0.4 Å inwards.", "The defect's own relaxation in HSE06 gained 0.01 eV at +3, 0.01 eV at +2, 0.00 eV at +1, 0.00 eV at 0, 0.01 eV at −1, 0.02 eV at −2 and 0.01 eV at −3.", "At a charge of 0 the defect can capture a hole from the valence-band top, which frees 3.78 eV. The atoms then move, by 1.7 amu^½ Å in mass-weighted distance, and give 0.75 eV to phonons, so the emission peaks at 3.03 eV. Of that relaxation, 0.23 eV is the correction for the cell's size, mostly for the ions' polarisation beyond it. The motion and its forces are only those within the cell. By the forces that set off that motion, the phonons' mean energy is 65 meV, and so the Huang–Rhys factor is 12. That makes the band 0.52 eV wide at half its height in the cold, and 0.56 eV at 300 K. The two states' parabolas cross 3.0 eV up, which is the classical barrier to capture without light. Any error in HSE06's gap passes into these energies. Stiff modes rule the phonons' mean energy, so the Huang–Rhys factor is a lower bound. In our one test, HSE06 put the emission of C in GaN 0.6 eV too low.", "That near the valence-band top, and at so high a charge, (+3/+2) may not lie in the gap at all, given the error of the correction for the cell's size.", "The levels on the other sites are only for information, and are from r²SCAN's energies in the first supercell, counted from HSE06's valence-band top. On N3 it costs 1.63 eV more in mid-gap, and has (+3/+2) at 1.02 eV; (+2/+1) at 1.39 eV; (+1/0) at 3.97 eV; (0/−1) at 4.46 eV. On N2 it costs 1.73 eV more in mid-gap, and has (+3/+2) at 0.78 eV; (+2/+1) at 1.06 eV; (+1/0) at 3.85 eV; (0/−1) at 4.46 eV. Another site is within 0.1 eV of the cheapest somewhere in the gap, and its deepest level may differ from the reported site's by over 0.25 eV, so the real crystal may have both sites' levels.", "The charge +2 is stable by only 0.10 eV, which is within this method's error, so it may not be stable at all. HSE06 often makes so wide a gap too narrow, by a few tenths of an eV or, in the widest, by over 2 eV, so levels may lie further from one edge or both than is given, and one just inside the true gap may be missed."]}, "run_times": {"this_property": ["Our DFT code, r²SCAN single point (16 atoms, 63 k-points): 10 s on 4 vCPUs (AMD EPYC).", "Our DFT code, HSE06 single point (16 atoms, 32 k-points): 27 s on 16 vCPUs (AMD EPYC).", "Our DFT code, r²SCAN single point with band energies (16 atoms, 108 k-points, bands at 4 k-points): 10 s on 4 vCPUs (AMD EPYC).", "Our DFT code, r²SCAN DFPT Γ-point phonons, permittivity and Born charges with their ground state (16 atoms, 63 k-points, 63-point k-mesh for the density and further k-points of its own for the field's response): 34 s on 16 vCPUs (Intel Xeon).", "pydefect, finite-size charge corrections, 79 runs: 2 to 3 s each on 4 vCPUs, summing to 2.9 min.", "Its runs, timed or not, include those on the perfect crystal, and the semilocal search for the defect's structures."]}}